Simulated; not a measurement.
{"formula": "Cu4ZnSi", "space_group": "Cmcm", "property": "Bader charges", "method": {"name": "r²SCAN, with Bader's analysis of the density", "program": "our DFT code", "known_error": "In our tests on over 100 crystals, our DFT code's and VASP's mean charges of an element differed by 0.01 e in the median, and by about 0.3 e at most, in perchlorates, where our DFT code's match a calculation with all the electrons."}, "notes": ["Sites are numbered by element in the order of the structure's list, and are given only where an element's atoms differ by 0.05 e or more.", "A Bader charge is not an oxidation state: in a salt it's usually smaller, and in an alloy it also counts how the atoms share the space.", "Our own script averages the atoms' charges, and gives any maximum of the density on a bond between two like atoms of a non-metal or metalloid to those atoms.", "Electrons between the atoms, as in an electride, count as an atom's unless the density has a maximum there."], "values": {"mean_charges_e": {"Cu": -0.09, "Zn": 0.27, "Si": 0.08}, "charges_of_unlike_sites_e": {"Cu1": -0.01, "Cu2": -0.04, "Cu3": -0.15}, "mean_basin_volumes_Å3": {"Cu": 12.0, "Zn": 14.8, "Si": 13.8}}, "structure": {"cell": {"a": 3.614, "b": 17.184, "c": 4.929}, "sites": [["Cu", "4a", 0, 0, 0], ["Cu", "4c", 0, 0.4258, 0.25], ["Cu", "8f", 0, 0.1469, 0.0018], ["Zn", "4c", 0, 0.273, 0.25], ["Si", "4c", 0, 0.5789, 0.25]], "relaxed_in": "r²SCAN", "starting_structure": "a calculated one from the Alexandria database"}, "ground_state": {"method": "r²SCAN", "program": "our DFT code", "energy_above_hull_meV_per_atom": 99, "magnetic_order": "none"}, "run_times": {"this_property": ["Our DFT code, r²SCAN single point with Bader charges (12 atoms, 560 k-points): 31 s on 4 vCPUs (AMD EPYC)."]}}